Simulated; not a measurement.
{"formula": "C15H20O2", "space_group": "Cc", "property": "orbital make-up of the electronic states", "method": {"name": "r²SCAN+rVV10, with Löwdin's projections of the states", "program": "our DFT code", "known_error": "In our tests on 61 crystals, our DFT code and VASP agreed within 0.05 eV on a centre and 1 point on a share nine times in ten, but another choice of orbitals often changes a share by 10 to 60% of itself, and typically moves a centre by 0.1 eV, or by 0.3 for an early metal's d and 0.7 for a metal's p."}, "notes": ["Our DFT code projects the states on free atoms' orbitals, made orthogonal by Löwdin's method, and our own script averages over energy, so counts and shares are approximate.", "A shell's centre is the mean energy of the middle 80% of its filled states, over all its element's atoms, and its marks are the means around their 10% and 90% points. Its count includes its share of the bonds, so a formally empty shell has one too.", "What a shell has below the lowest energy that is counted, as in the 2s bands of N, O and F, is left out, so its count can be short.", "Energies are from the valence-band top, and states are counted down to −12 eV. A shell may have gaps between its marks, so its centre is a mean and needn't be a level. Weight in a distant band can pull a mark far out, and the centre too.", "The shares of the highest filled and the lowest empty state are means over any states that are degenerate with them. Those within 0.3 eV can differ, since a flatter band nearby can outweigh that state.", "The rest of the states lies in shells that aren't named, such as most elements' outer s, or in no orbital, as between the atoms.", "The remaining notes are on the crystal's structure and ground state.", "In a crystal of molecules, the gap in r²SCAN+rVV10 was typically 35 to 45% narrower than by G₀W₀ in our tests."], "values": {"filled_shells": {"C 2p": {"electrons_per_atom": 2.9, "centre_eV": -4.48, "lower_mark_eV": -8.2, "upper_mark_eV": -1.3}, "H 1s": {"electrons_per_atom": 0.7, "centre_eV": -4.68, "lower_mark_eV": -9.4, "upper_mark_eV": -2.7}, "O 2p": {"electrons_per_atom": 4.6, "centre_eV": -3.45, "lower_mark_eV": -6.8, "upper_mark_eV": -0.2}}, "shares_within_0.3_eV_of_the_valence_band_top_percent": {"C 2p": 53, "O 2p": 41, "H 1s": 4, "the rest": 2}, "shares_within_0.3_eV_of_the_conduction_band_bottom_percent": {"C 2p": 57, "O 2p": 27, "H 1s": 9, "the rest": 7}, "shares_of_the_highest_filled_state_percent": {"O 2p": 48, "C 2p": 47, "H 1s": 3, "the rest": 2}, "shares_of_the_lowest_empty_state_percent": {"C 2p": 57, "O 2p": 27, "H 1s": 9, "the rest": 7}}, "structure": {"cell": {"a": 7.73, "b": 21.056, "c": 8.584, "beta": 111.99}, "sites": [["C", "4a", 0, 0.0215, 0], ["C", "4a", 0.005, 0.2584, 0.1763], ["C", "4a", 0.0368, 0.3894, 0.659], ["C", "4a", 0.072, 0.4313, 0.081], ["C", "4a", 0.0755, 0.3135, 0.1327], ["C", "4a", 0.084, 0.0431, 0.4942], ["C", "4a", 0.095, 0.1727, 0.7654], ["C", "4a", 0.1079, 0.1967, 0.1956], ["C", "4a", 0.1102, 0.3289, 0.6101], ["C", "4a", 0.2362, 0.0616, 0.6565], ["C", "4a", 0.2536, 0.179, 0.7056], ["C", "4a", 0.2635, 0.2971, 0.7521], ["C", "4a", 0.3283, 0.1247, 0.6606], ["C", "4a", 0.3412, 0.2373, 0.7091], ["C", "4a", 0.4896, 0.1277, 0.6235], ["H", "4a", -0.0137, 0.1412, 0.6851], ["H", "4a", 0.0169, 0.1579, 0.1268], ["H", "4a", 0.001, 0.2931, 0.5543], ["H", "4a", 0.0303, 0.2182, 0.7715], ["H", "4a", 0.11, 0.0572, 0.0447], ["H", "4a", 0.1113, 0.4649, 0.1856], ["H", "4a", 0.1463, 0.1524, 0.8918], ["H", "4a", 0.1452, 0.0443, 0.3977], ["H", "4a", 0.151, 0.4224, 0.7209], ["H", "4a", 0.1676, 0.1824, 0.3278], ["H", "4a", 0.1642, 0.3372, 0.5102], ["H", "4a", 0.2002, 0.3107, 0.1037], ["H", "4a", 0.1953, 0.4197, 0.0538], ["H", "4a", 0.2215, 0.201, 0.1503], ["H", "4a", 0.4037, 0.4643, 0.3754], ["H", "4a", 0.4244, 0.4783, 0.5851], ["H", "4a", 0.438, 0.087, 0.0483], ["H", "4a", 0.4737, 0.0438, 0.4722], ["H", "4a", 0.4689, 0.1203, 0.2474], ["H", "4a", 0.4802, 0.4185, 0.9592], ["O", "4a", 0.2866, 0.0274, 0.78], ["O", "4a", 0.3268, 0.3188, 0.894]], "relaxed_in": "r²SCAN+rVV10", "starting_structure": "a measured one from the Crystallography Open Database"}, "ground_state": {"method": "r²SCAN+rVV10", "program": "our DFT code", "energy_above_hull_meV_per_atom": 126, "magnetic_order": "none"}, "notes_on_the_results": {"notes": ["The remaining notes are on the crystal's structure and ground state.", "Its volume ends 6% smaller than in the measured structure from which it began. The calculation leaves out thermal and zero-point expansion."]}, "run_times": {"this_property": ["Our DFT code, r²SCAN+rVV10 single point with density of states (74 atoms, 4×4×4 k-mesh, 448-point k-mesh for the density of states): 4.9 min on 16 vCPUs (AMD EPYC)."]}}